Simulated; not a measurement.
{"formula": "Y6Au2S", "space_group": "P2_1/c", "property": "orbital make-up of the electronic states", "method": {"name": "r²SCAN, with Löwdin's projections of the states", "program": "our DFT code", "known_error": "In our tests on 61 crystals, our DFT code and VASP agreed within 0.05 eV on a centre and 1 point on a share nine times in ten, but another choice of orbitals often changes a share by 10 to 60% of itself, and typically moves a centre by 0.1 eV, or by 0.3 for an early metal's d and 0.7 for a metal's p."}, "notes": ["Our DFT code projects the states on free atoms' orbitals, made orthogonal by Löwdin's method, and our own script averages over energy, so counts and shares are approximate.", "A shell's centre is the mean energy of the middle 80% of its filled states, over all its element's atoms, and its marks are the means around their 10% and 90% points. Its count includes its share of the bonds, so a formally empty shell has one too.", "Energies are from the Fermi level, and states are counted down to −12 eV, or −17 for Y 4d and S 3p. A shell may have gaps between its marks, so its centre is a mean and needn't be a level. Weight in a distant band can pull a mark far out, and the centre too.", "Densities of states are of both spins, and are converged to about 5%, except beside narrow peaks and in dips. Those at the Fermi level are averaged over about 0.1 eV, so beside a steep edge they take in its tail.", "The rest of the states lies in shells that aren't named, such as most elements' outer s, or in no orbital, as between the atoms. Most metals' empty p shells aren't projected on, so their neighbours' counts and shares take in part of that weight.", "The d shell of Y is wide enough to take in part of the neighbours' states, so its weight in the filled states and at the Fermi level can be too high.", "These states are calculated without spin–orbit coupling, which would split Au 5d."], "caution": "The crystal's structure or ground state is in some doubt; see the notes after the results.", "values": {"filled_shells": {"Y 4d": {"electrons_per_atom": 2.0, "centre_eV": -1.72, "lower_mark_eV": -5.3, "upper_mark_eV": -0.2}, "Au 5d": {"electrons_per_atom": 9.5, "centre_eV": -5.12, "lower_mark_eV": -5.4, "upper_mark_eV": -4.8}, "S 3p": {"electrons_per_atom": 4.6, "centre_eV": -5.06, "lower_mark_eV": -5.7, "upper_mark_eV": -3.6}}, "states_at_the_fermi_level_per_eV_per_atom": 0.77, "mean_states_per_eV_per_atom_in_ranges_from_the_fermi_level": {"−1.5 to 0 eV": 0.78, "−0.3 to 0 eV": 0.89, "0 to 0.3 eV": 0.63, "0 to 1.5 eV": 0.88}, "shares_at_the_fermi_level_percent": {"Y 4d": 76, "Au 5d": 2, "S 3p": 1, "the rest": 22}, "states_at_the_fermi_level_per_eV_per_atom_of_its_element": {"Y 4d": 0.88, "Au 5d": 0.061, "S 3p": 0.036}}, "structure": {"cell": {"a": 6.599, "b": 7.321, "c": 11.856, "beta": 121.17}, "sites": [["Y", "4e", 0.1096, 0.0353, 0.2546], ["Y", "4e", 0.2386, 0.6732, 0.0656], ["Y", "4e", 0.396, 0.1934, 0.0657], ["Au", "4e", 0.3202, 0.1087, 0.762], ["S", "2a", 0, 0, 0]], "relaxed_in": "r²SCAN", "starting_structure": "a calculated one from the Alexandria database"}, "ground_state": {"method": "r²SCAN", "program": "our DFT code", "energy_above_hull_meV_per_atom": 27, "magnetic_order": "ferromagnetic", "kind_of_order_is_decided_in_this_method": false}, "notes_on_the_results": {"notes": ["Within 1.5 eV of the Fermi level the density of states, per eV and atom and averaged over about 0.1 eV, is highest (1.10) at +1.00 eV. Within 1.5 eV of the Fermi level it is lowest (0.51) at −1.15 eV.", "The remaining notes are on the crystal's structure and ground state.", "DFT often gives a metal weak moments that the real one lacks, so this one's may not be real."]}, "run_times": {"this_property": ["Our DFT code, r²SCAN single point with density of states, 2 runs (18 atoms, 630-point k-mesh for the density of states, spin-polarised): 4.0 min (120 k-points) and 7.1 min (384 k-points) on 16 vCPUs (AMD EPYC)."]}}